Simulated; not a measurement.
{"formula": "Gd2NiO4", "space_group": "I4/mmm", "property": "shifts of the vibrations at Γ with pressure", "method": {"name": "harmonic modes at Γ, from force constants by displacements in r²SCAN+U, in cells with 2% less and more volume, with the shape and atoms relaxed, in the same magnetic order", "program": "The DFT code, with our own scripts for the modes and their slopes", "known_error": "We haven't tested a magnet's slopes against measurement, but in 14 insulators without moments, half of 62 measured slopes, all under 10 cm⁻¹ per GPa, were met within 0.4."}, "notes": ["A Grüneisen parameter is −d ln ν/d ln V, and a slope is that times the frequency over the bulk modulus, both at zero pressure and 0 K.", "A line whose frequency is imaginary or zero is given no shift.", "Under 50 cm⁻¹ neither a Grüneisen parameter nor a slope counts as a value, since a small error in the forces can change them much.", "In our tests, two codes' Grüneisen parameters differed by up to 0.15 for lines above 170 cm⁻¹, and mostly by up to 0.4 for those from 90 to 150, and none under 90 was compared. For a line near 90 cm⁻¹ that pressure softens fast, they were −5.9 and −4.4.", "Polar modes are taken at their transverse frequencies.", "The magnetic order lowers the symmetry, and so splits some lines. Their means are given.", "A negative frequency is an imaginary one.", "Wavevectors q are in the reciprocal axes of the conventional cell.", "The remaining notes are on the crystal's structure and ground state.", "In our tests on oxides, the gap in r²SCAN with a U missed measured ones by 0.5 eV on average, and was about as often too wide as too narrow.", "r²SCAN+U can choose the wrong magnetic order, or give one to a crystal that really has none."], "caution": "Some of these results are doubtful; see the notes after them.", "structure": {"cell": {"a": 3.799, "c": 11.915}, "sites": [["Gd", "4e", 0, 0, 0.3645], ["Ni", "2a", 0, 0, 0], ["O", "4c", 0, 0.5, 0], ["O", "4e", 0, 0, 0.1804]], "relaxed_in": "r²SCAN+U (U = 2.4 eV on Ni)", "starting_structure": "a calculated one from the Alexandria database"}, "values": {"highest_mode_slope_cm-1_per_GPa": 8.4, "highest_mode_gruneisen_parameter": 1.88, "least_gruneisen_parameter_of_modes_from_50_cm-1": 0.78, "modes": [{"frequency_cm-1": -54, "symmetry": "Eu", "allowed_in": "infrared", "gruneisen_parameter": null, "slope_cm-1_per_GPa": null, "kinetic_energy_and_motion": "O 78%, Gd 16%"}, {"frequency_cm-1": 25, "symmetry": "Eg", "allowed_in": "Raman", "gruneisen_parameter": null, "slope_cm-1_per_GPa": null, "kinetic_energy_and_motion": "Gd 92%"}, {"frequency_cm-1": 169, "symmetry": "A2u", "allowed_in": "infrared", "gruneisen_parameter": 2.2, "slope_cm-1_per_GPa": 2.2, "kinetic_energy_and_motion": "Ni 77%, Gd 20%"}, {"frequency_cm-1": 206, "symmetry": "Eu", "allowed_in": "infrared", "gruneisen_parameter": 1.55, "slope_cm-1_per_GPa": 1.9, "kinetic_energy_and_motion": "Ni 47%, O 41%"}, {"frequency_cm-1": 232, "symmetry": "A1g", "allowed_in": "Raman", "gruneisen_parameter": 0.94, "slope_cm-1_per_GPa": 1.3, "kinetic_energy_and_motion": "Gd 100%"}, {"frequency_cm-1": 242, "symmetry": "Eg", "allowed_in": "Raman", "gruneisen_parameter": 0.78, "slope_cm-1_per_GPa": 1.1, "kinetic_energy_and_motion": "O 92%"}, {"frequency_cm-1": 258, "symmetry": "B2u", "allowed_in": "neither Raman nor infrared", "gruneisen_parameter": 1.64, "slope_cm-1_per_GPa": 2.5, "kinetic_energy_and_motion": "O 100%"}, {"frequency_cm-1": 273, "symmetry": "A2u", "allowed_in": "infrared", "gruneisen_parameter": 2.33, "slope_cm-1_per_GPa": 3.7, "kinetic_energy_and_motion": "O 84%"}, {"frequency_cm-1": 343, "symmetry": "Eu", "allowed_in": "infrared", "gruneisen_parameter": 1.49, "slope_cm-1_per_GPa": 3.0, "kinetic_energy_and_motion": "O 83%, Ni 17%"}, {"frequency_cm-1": 518, "symmetry": "A1g", "allowed_in": "Raman", "gruneisen_parameter": 1.39, "slope_cm-1_per_GPa": 4.2, "kinetic_energy_and_motion": "O 100%; stretches Ni–O"}, {"frequency_cm-1": 545, "symmetry": "A2u", "allowed_in": "infrared", "gruneisen_parameter": 1.08, "slope_cm-1_per_GPa": 3.4, "kinetic_energy_and_motion": "O 99%; stretches Ni–O"}, {"frequency_cm-1": 763, "symmetry": "Eu", "allowed_in": "infrared", "gruneisen_parameter": 1.88, "slope_cm-1_per_GPa": 8.4, "kinetic_energy_and_motion": "O 84%, Ni 16%; stretches Ni–O"}], "bulk_modulus_GPa": 172, "percent_change_of_axes_for_1_percent_of_volume": {"a": 0.37, "c": 0.25}}, "ground_state": {"method": "r²SCAN+U", "program": "dft", "energy_above_hull_meV_per_atom": 144, "magnetic_order": "antiferromagnetic"}, "notes_on_the_results": {"notes": ["The line at 25 cm⁻¹ would turn imaginary within the range of volume, so its slope holds only close to the relaxed crystal.", "The lowest frequency is too near zero to tell whether the crystal would distort, since for such a vibration a real one under 60 cm⁻¹ can't be told from an imaginary one.", "Its harmonic spectrum, by frozen waves, has a mode of 183i cm⁻¹ at q = (1/2, 1/2, 0), so the crystal may distort at 0 K, and all of this is for the undistorted structure.", "The remaining notes are on the crystal's structure and ground state.", "Another structure of this formula, one built by analogy in space group Cmce, lies 51 meV per atom below the crystal."]}, "run_times": {"this_property": ["r²SCAN+U relaxation in a fixed cell, 6 runs (14 atoms, 300 k-points, spin-polarised): from 11 s (3 steps) to 27 s (4 steps) on 16 vCPUs (AMD EPYC), summing to 1.9 min.", "r²SCAN+U finite-difference Γ-point phonons with their ground state, 3 runs (14 atoms, 96 k-points, spin-polarised): 2.4 to 3.4 min each on 16 vCPUs (AMD EPYC), summing to 8.8 min.", "Together these used 2.9 vCPU-hours."]}}